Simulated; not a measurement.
{"formula": "AgF2", "space_group": "Pbcn", "property": "altermagnetism and spin splitting", "method": {"name": "r²SCAN+rVV10", "program": "dft", "known_error": "Its classing of a given order agreed with a second analysis for all 137 antiferromagnets in our tests, and r²SCAN overstated the largest splitting by 40% in the one metal that we set against photoemission (Yang et al., arXiv:2405.12575)."}, "notes": ["These values belong to the calculated collinear order, which may well not be the real one, and another order would have others.", "In the calculated order, spins are opposed in all of the Ag–Ag pairs at 3.17 Å and in none at 3.41 Å. The real crystal's pattern can be another.", "A mean splitting is over a k-mesh with points where symmetry allows no splitting, which in our tests made it typically 5% too low, and can hide most of a small one.", "The remaining notes are on the crystal's structure and ground state.", "Without a U, the gap in r²SCAN+rVV10 of a compound with moments on an open d shell can be several times too narrow.", "r²SCAN+rVV10 can choose the wrong magnetic order, or give one to a crystal that really has none."], "caution": "The crystal's structure or ground state is in some doubt; see the notes after the results.", "values": {"is_altermagnet": true, "largest_spin_moment_within_a_sphere_μB": 0.47, "wave_type": "d", "mean_splitting_in_the_top_1_eV_of_filled_states_eV": 0.009, "mean_splitting_in_the_bottom_1_eV_of_empty_states_eV": 0.01, "largest_splitting_in_those_filled_states_eV": 0.099, "is_clearly_below_other_sorts_of_order": false, "best_other_order_less_best_altermagnet_meV_per_magnetic_atom": 0.1}, "measured": ["Measured on AgF2 (orthorhombic, Pbca): ordered moment 0.66 μB (for Ag, 4.2 K).", "Measured on AgF2 (Pbca): ordered moment 0.7 μB (powder, for Ag, neutron diffraction).", "Measured on AgF2 (Pbca): ordered moment 0.7 μB (for Ag)."], "structure": {"cell": {"a": 5.451, "b": 9.987, "c": 5.693}, "sites": [["Ag", "8d", 0.1975, 0.1299, 0.0451], ["F", "4c", 0, 0.2737, 0.25], ["F", "4c", 0, 0.7997, 0.25], ["F", "8d", 0.2145, 0.4533, 0.8704]], "relaxed_in": "r²SCAN+rVV10", "starting_structure": "a calculated one from the Materials Cloud three-dimensional crystals database, as copied in the data set Massive Atomic Diversity"}, "ground_state": {"method": "r²SCAN+rVV10", "program": "dft", "energy_above_hull_meV_per_atom": 47, "magnetic_order": "antiferromagnetic"}, "notes_on_the_results": {"notes": ["It is an altermagnet, of d-wave type. No translation or inversion takes one spin's atoms to the other's, but a twofold rotation does. So the two spins' bands are split, with a sign that changes across two surfaces through Γ. Of the orders that were searched, the best that isn't an altermagnet lies 17 meV per Ag higher. That compares the best order of each sort on the structure and k-points of the search's rougher runs, and so leaves out what each gains by relaxing. An order that alternates from cell to cell is no altermagnet. For each of the 7 distinct ways to double the cell, the one that is most like this order was also run, with no atom moved from this order's own relaxed structure. The lowest of those, which alternates across the (010) planes, lies within 1 meV per Ag of it, which is too close to rank. The energy that is given for the best other order counts the lowest of the doubled cells too.", "The splittings leave out spin–orbit coupling, and are between each band and the same band of the other spin at its k-point. The largest splitting found in the top 1 eV of the filled states is 0.099 eV, between −1.06 and −0.96 eV from the valence top, at a point near k = (0.29, 0.25, 0). Bands are paired in order of energy, which understates a splitting where they cross. Here k is in the reciprocal axes of the conventional cell.", "The remaining notes are on the crystal's structure and ground state.", "The crystal's relaxation moved far from the starting structure.", "The crystal lies 47 meV per atom above another structure of this formula, a measured one (COD 1509321) in space group Pbca."]}, "run_times": {"this_property": ["r²SCAN+rVV10 single point, 8 runs (spin-polarised): from 16 s (24 atoms, 64 k-points) to 56 s (48 atoms, 32 k-points) on 16 vCPUs (AMD EPYC), summing to 4.8 min."]}}